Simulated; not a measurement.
{"formula": "C10H10MnN8O6", "space_group": "P-1", "property": "lattice thermal conductivity", "of": {"temperature_K": 600}, "method": {"name": "the phonons' Boltzmann equation with three-phonon, four-phonon and isotope scattering but none by spins, and wave-like tunnelling between branches, on forces from r²SCAN+rVV10", "program": "The DFT code, phono3py 4.13 and FourPhonon 1.3, with our own scripts for the force constants", "known_error": "In our tests near 300 K, some in PBEsol, crystals that were too anharmonic for this method or had imaginary modes came out at 0.3 to 4 times the measured value."}, "notes": ["The forces are those of the ferromagnetic state that was calculated, at 0 K. Heat that the spins carry is left out, and so is their scattering of phonons. That scattering would lower the lattice's part, above all where the spins are disordered. In our test at 300 K, MnF₂, MnO and MnTe, and NiO and Fe₂O₃ with a U, came out at 0.7 to 1.4 times their measured conductivities, but Cr₂O₃ at 3.4 times.", "An element's sites are numbered in the order in which the structure lists them.", "Wavevectors q are in the reciprocal axes of the conventional cell.", "The remaining notes are on the crystal's structure and ground state.", "Without a U, the gap in r²SCAN+rVV10 of a compound with moments on an open d shell can be several times too narrow.", "r²SCAN+rVV10 can choose the wrong magnetic order, or give one to a crystal that really has none."], "caution": "Some of these results are doubtful; see the notes after them.", "values": {"conductivity_W_per_m_K": null}, "structure": {"cell": {"a": 4.802, "b": 8.267, "c": 9.191, "alpha": 73.92, "beta": 91.15, "gamma": 76.42}, "sites": [["Mn", "1a", 0, 0, 0], ["C", "2i", 0.1219, 0.2728, 0.1259], ["C", "2i", 0.1276, 0.4472, 0.3028], ["C", "2i", 0.1326, 0.771, 0.6436], ["C", "2i", 0.2074, 0.4034, 0.1685], ["C", "2i", 0.3068, 0.9728, 0.6674], ["O", "2i", 0.1751, 0.2189, 0.011], ["O", "2i", 0.2039, 0.5639, 0.3453], ["O", "2i", 0.365, 0.819, 0.1468], ["N", "2i", 0.0452, 0.6435, 0.6062], ["N", "2i", 0.0512, 0.8085, 0.773], ["N", "2i", 0.1642, 0.9398, 0.7898], ["N", "2i", 0.2947, 0.873, 0.5738], ["H", "2i", 0.1082, 0.612, 0.5075], ["H", "2i", 0.3223, 0.717, 0.2203], ["H", "2i", 0.3393, 0.4758, 0.097], ["H", "2i", 0.4265, 0.0712, 0.6457], ["H", "2i", 0.4641, 0.2196, 0.9032]], "relaxed_in": "r²SCAN+rVV10", "starting_structure": "a measured one from the Crystallography Open Database"}, "ground_state": {"method": "r²SCAN+rVV10", "program": "dft", "energy_above_hull_meV_per_atom": 162, "magnetic_order": "ferromagnetic", "kind_of_order_is_decided_in_this_method": false}, "notes_on_the_results": {"notes": ["The conductivity isn't settled, since the calculation gives its phonons a mean width of 16.0% of their frequencies, counting none as over 100%, which is too wide for the method, whose limit is 8%. That width may be the method's error, since the crystal has stiff bonds, with phonons up to 3456 cm⁻¹, and where such bonds swing, as in a molecular ion, this method can overstate four-phonon scattering. Without four-phonon scattering, whose calculated rates are unsure once they are so high, the mean width would be 4.0%. The fitted force constants give no imaginary phonon.", "The mesh of phonons is too coarse for it. Much of the heat would pass by tunnelling between modes, which this method overestimates in a crystal of weakly bound layers, chains or molecules. The solution itself came to 1.54 W/(m K), as a mean over directions. That and the figures below may be far off, and count as no values. In our tests, crystals that were too anharmonic mostly came out at 0.4 to 0.9 times their measured conductivities, but CuI at 4 times. The force constants were fitted to the forces in 142 randomly displaced supercells, with Born charges found by perturbation theory with PBEsol+U, on the crystal as relaxed in that, with a U of 3.9 eV on Mn.", "By direction, the solution came to 1.38 W/(m K) along a, 1.91 along b and 1.79 along c, and its principal values are 0.46, 1.99 and 2.17. The lowest lies 35° from the normal to b and c. The lowest isn't settled, since much of it is tunnelling between modes, which this method overestimates across weakly bound layers or chains. The middle principal value, 1.99, may be too high, since 61% of it is tunnelling between modes, which this method overestimates across weakly bound chains or molecules.", "The heat capacity is 2.84 MJ/(m³ K). In displacements as large as classical thermal motion's, the cubic forces are 17% of the harmonic ones. The strongest bonds set that figure, which says little of a loosely held atom. Over all the modes, most of which carry little heat, the phonons' widths are on average 16.0% of their frequencies, and would be 4.0% without four-phonon scattering. Four-phonon collisions make 40% of the scattering of those that carry the heat.", "Half of the heat is carried by phonons below 42 cm⁻¹, and nine tenths below 137, in a spectrum that reaches 3456 and whose widest gap runs from 1726 to 2934. Half is carried by free paths of over 6.1 nm, in modes that hold 0.43% of the heat capacity. Half is carried by phonons that are faster than 2.9 km/s, and half by those that live longer than 2.0 ps. These medians follow whichever modes still carry the heat, so more scattering can raise them.", "By frequency, 41% of the heat is carried below 40 cm⁻¹, and from there, in steps of 20 cm⁻¹, the shares are 32, 10, 4, 2, 2, 3, 2 and 1%, with 4% above 200. By branch, counted from the lowest at each wavevector, the first 6 carry 18, 35, 20, 7, 3 and 2%, and the other 99 together 15%.", "These are the 8 modes with the largest shares of the heat on this mesh of 175 wavevectors, each with its number of equivalent wavevectors, its frequency, speed and lifetime, and their joint share: branch 3 at q = (0, 0, 1/5), ×2, 41 cm⁻¹, 6.1 km/s, 3.0 ps, 5.2%; branch 3 at q = (0, 1/5, 0), ×2, 42 cm⁻¹, 6.1 km/s, 2.2 ps, 4.3%; branch 2 at q = (1/7, 0, −1/5), ×2, 36 cm⁻¹, 4.7 km/s, 3.5 ps, 4.2%; branch 2 at q = (1/7, 1/5, 0), ×2, 43 cm⁻¹, 5.6 km/s, 2.2 ps, 4.1%; branch 3 at q = (1/7, 0, 0), ×2, 39 cm⁻¹, 4.8 km/s, 2.3 ps, 3.6%; branch 2 at q = (0, 1/5, 1/5), ×2, 26 cm⁻¹, 3.8 km/s, 4.9 ps, 3.6%; branch 2 at q = (0, 0, 1/5), ×2, 27 cm⁻¹, 3.8 km/s, 3.4 ps, 2.3%; branch 2 at q = (1/7, 1/5, 1/5), ×2, 33 cm⁻¹, 3.4 km/s, 3.4 ps, 2.1%. The modes nearest Γ also stand for the longer waves that the mesh misses, so their shares, and those of the lowest frequencies, depend on the mesh. The four-phonon rates are sampled at random, so the lifetime and share of a mode that is scattered mostly that way can be far off.", "It would be 31% higher without four-phonon scattering, the same with one isotope of each element, and the same by relaxation times. Tunnelling between modes gives 71% of it, or 1.1 W/(m K), which is left out of the shares of the heat above. Our own correction for the longest sound waves, which phono3py's mesh samples poorly, gives 6% of the conductivity. In grains of 100 nm, whose walls scatter every phonon, it is 1.50 W/(m K), or 97% as much. That includes 1.1 W/(m K) of tunnelling, which was calculated again with the walls' scattering added to the modes' widths. Of the heat in those grains, tunnelling aside, half is carried below 43 cm⁻¹ and nine tenths below 146, and the lowest three branches carry 71%. Tunnelling isn't calculated again for the mean values without four-phonon scattering and with one isotope of each element, but is held at 1.1 W/(m K).", "By the fitted force constants, the lowest optical mode at Γ is 58 cm⁻¹, with 40% of its kinetic energy on O (23% on O2 and 10% on O3), 25% on Mn, 19% on N (12% on N1) and 13% on C; and the lowest mode of the waves that double the cell, at q = (0, 1/2, 1/2), is 26 cm⁻¹, with 32% of its kinetic energy on O (12% on O3 and 10% on O2), 25% on Mn, 21% on N and 19% on C. Under 40 cm⁻¹ the fit can be off by tens of cm⁻¹, and can hide a weak instability. A mode can be low because its atoms are heavy, so these shares needn't show which atom is held most loosely.", "At 600 K its phonons are strongly damped. Heat then also shifts their frequencies, which is left out, and can change the value by a third or more. The widths and the four-phonon share may be too high, and the conductivity too low, since the crystal has stiff bonds, with phonons up to 3456 cm⁻¹, and where such bonds swing, as in a molecular ion, this method can overstate four-phonon scattering. Hydrogen's zero-point motion is large, and its effect on the force constants is left out. In our test, r²SCAN gave LiH 1.5 times its measured conductivity, and NaH 3 times a pressed pellet's.", "In its harmonic spectrum, by frozen waves, a mode at Γ or on the zone's boundary is too soft, beside the calculation's noise, to be sure of its frequency or that it's real.", "The remaining notes are on the crystal's structure and ground state.", "Its volume ends 5% smaller than in the measured structure from which it began. The calculation leaves out thermal and zero-point expansion.", "The magnetic order is undecided, since the lowest states are too close to rank with confidence.", "The gap depends on the order: in r²SCAN+rVV10 and on the same k-points, another state, with opposed spins and no net moment, has a gap that is 0.05 eV wider."]}, "run_times": {"this_property": ["Drawing of randomly displaced supercells: 8 s on 4 vCPUs (AMD EPYC).", "r²SCAN+rVV10 single point, 146 runs (spin-polarised): from 6 s (105 atoms, 4 k-points) to 91 s (175 atoms, 4 k-points) on 16 vCPUs, summing to 66 min.", "PBEsol+U single point (35 atoms, 36 k-points, spin-polarised): 10 s on 16 vCPUs (Intel Xeon).", "PBEsol+U relaxation, 3 runs (35 atoms, spin-polarised): from 12 s (30 k-points, 2 steps) to 66 s (36 k-points, 14 steps) on 16 vCPUs, summing to 91 s.", "PBEsol+U single point with band energies, 3 runs (35 atoms, 112 k-points, spin-polarised): from 20 s (bands at 113 k-points) to 92 s (bands at 45 k-points) on 16 vCPUs, summing to 2.8 min.", "PBEsol+U DFPT permittivity and Born charges with their ground state (35 atoms, 30 k-points, further k-points of its own for the field's response, spin-polarised): 28 s on 16 vCPUs (AMD EPYC).", "phono3py and FourPhonon, phonon Boltzmann transport with three-phonon scattering and randomly sampled four-phonon processes, after a fit of force constants to given forces (35 atoms, 175 three-phonon q-points): 35 min on 32 vCPUs (AMD EPYC).", "Together these used 37 vCPU-hours."]}}